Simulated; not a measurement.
{"formula": "PbBi2Se4", "space_group": "R-3m", "property": "band gap", "method": {"name": "HSE06, without phonons or spin–orbit coupling, but for the values that name the coupling", "program": "dft", "known_error": "In our tests on 56 compounds of Tl, Pb or Bi, HSE06 without spin–orbit coupling missed the measured gap by 0.5 eV on average, and was usually too wide."}, "notes": ["The change that spin–orbit coupling makes to the gap is from HSE06 made self-consistent with it.", "The gap with the coupling is the one to compare with measurement.", "In our tests on 16 gaps under 4 eV, HSE06 with the coupling was 0.2 eV narrower than measured on average, and it can be 1 eV narrower in an ionic crystal.", "Coordinates of k are in the reciprocal axes of the conventional cell.", "The remaining notes are on the crystal's structure and ground state.", "The ground state's two gaps alone don't show whether spin–orbit coupling has inverted the bands."], "caution": "Some of these results are doubtful; see the notes after them.", "values": {"band_gap_eV": 0.9, "gap_type": "direct", "valence_top_at": "zone-boundary point k = (0, 0, 1.5)", "conduction_bottom_at": "zone-boundary point k = (0, 0, 1.5)", "least_direct_gap_eV": 0.9, "band_gap_with_spin_orbit_eV": 0.21, "least_direct_gap_with_spin_orbit_eV": 0.21}, "measured": ["Measured: band gap 0.32 eV."], "structure": {"cell": {"a": 4.193, "c": 39.977}, "sites": [["Pb", "3a", 0, 0, 0], ["Bi", "6c", 0, 0, 0.4275], ["Se", "6c", 0, 0, 0.1321], ["Se", "6c", 0, 0, 0.2872]], "relaxed_in": "r²SCAN+rVV10", "starting_structure": "a calculated one from the Materials Project"}, "ground_state": {"method": "r²SCAN+rVV10", "program": "dft", "energy_above_hull_meV_per_atom": 1, "band_gap_eV": 0.7, "band_gap_with_spin_orbit_eV": 0.1, "magnetic_order": "none"}, "notes_on_the_results": {"notes": ["In so narrow a gap the coupling may have inverted the bands, which this calculation doesn't check."]}, "run_times": {"this_property": ["HSE06 single point with band energies (7 atoms, 100 k-points, bands at 4 k-points): 18 s on 16 vCPUs (AMD EPYC).", "HSE06+SOC single point with band energies, 3 runs (7 atoms, 100 k-points): from 2.0 min to 4.9 min (both of those: bands at 3 k-points) on 32 vCPUs, summing to 9.4 min.", "Together these used 5.1 vCPU-hours."]}}